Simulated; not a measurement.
{"formula": "Sc8Co2In", "space_group": "C2/m", "property": "altermagnetism and spin splitting", "method": {"name": "r²SCAN", "program": "dft", "known_error": "Its classing of a given order agreed with a second analysis for all 137 antiferromagnets in our tests, so it is as sure as the calculated order and structure."}, "notes": ["In the calculated order, spins are opposed in all of the Co–Co pairs at 4.39 Å and in none at 4.63 Å. The real crystal's pattern can be another.", "The remaining notes are on the crystal's structure and ground state.", "r²SCAN puts the magnetic metals Cr, Fe and Co too low in energy beside many of their compounds, so one that has been made can seem unstable, most of all where that element is among its competing phases.", "r²SCAN can give a metal moments that are too large, or that the real one lacks, and can choose the wrong order."], "values": {"is_altermagnet": false, "largest_spin_moment_within_a_sphere_μB": 0.82}, "structure": {"cell": {"a": 8.223, "b": 12.329, "c": 4.794, "beta": 102.94}, "sites": [["Sc", "4g", 0, 0.2523, 0], ["Sc", "4i", 0.3855, 0, 0.199], ["Sc", "8j", 0.1956, 0.1327, 0.5742], ["Co", "4h", 0, 0.3122, 0.5], ["In", "2a", 0, 0, 0]], "relaxed_in": "r²SCAN", "starting_structure": "a calculated one from the Alexandria database"}, "ground_state": {"method": "r²SCAN", "program": "dft", "energy_above_hull_meV_per_atom": 84, "magnetic_order": "antiferromagnetic"}, "notes_on_the_results": {"notes": ["It isn't an altermagnet, since a translation takes one spin's atoms to the other's, which makes the two spins' bands the same at every k-point. None of the orders that were searched is one."]}}